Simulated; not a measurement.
{"property": "formation energy and charge levels of a defect in a 2D semiconductor or insulator", "host": "monolayer WS₂ (2H)", "formula": "WS2", "defect": "Na on a site of S", "symbol": "Na_S", "series": ["Atoms on a site of S, in monolayer WS₂, with what is put in changing", "Monolayers with Na on the site of an anion, with the host changing"], "method": "Plane-wave PAW DFT in our DFT code, on a free-standing monolayer that repeats only in its plane, with no symmetry and no vibrations. r²SCAN+rVV10 made 81 rough relaxations in a cell of 48 sites at one k-point, from different sites, remade bonds, random moves and net spins, and from the lowest neutral shapes among 120 relaxations in a learned potential. The search had no starts from the learned potential PET-MAD. In 3,051 other cases its starts gave a neutral form over 0.1 eV (4% of a typical gap) below the other first starts' in 1.0%, and such a form of another defect in 2.4%. That test covered only neutral states. r²SCAN+rVV10 relaxed the lowest few at each charge in the main cell of 108 sites at Γ, and HSE06, which has no dispersion here, relaxed the lowest few of those, and each charge's shape at the next. r²SCAN+rVV10 also tried HSE06's lowest. rev-vdW-DF2 relaxed only r²SCAN+rVV10's lowest, or failing that HSE06's. Each of these three functionals has its own lattice, which is held. Forces were brought under 0.025 eV/Å. The charges from −2 to +2 were tried. The screened hybrid is a single point on HSE06's structure. It is r²SCAN with a share of exact exchange that follows the sheet's calculated screening, from 7% at short range to 100% at long range. Spin–orbit coupling is only in the values that name it, which are single points with any moment along the normal. Each listed charge's lowest state in the main cell was tested by our DFT code's search for lower electronic states. A charged cell is corrected to a lone defect by our own form of the dielectric-slab correction (after Komsa and others, Phys. Rev. X 4, 031044), with r²SCAN+rVV10's static polarisabilities and the far atoms' potentials. The large cell has 243 sites.", "lab_check_and_known_error": "This kind missed its lab check for levels, sites and ionisation energies, and passed it for the type of doping. The levels were measured by tunnelling in Mo and W dichalcogenides on substrates, while these sheets are free, and are themselves uncertain by 0.1 to 0.35 eV. With spin–orbit shifts added, HSE06's one-electron levels missed 21 measured depths by 0.30 eV on average (14% of the gap, against a mark of 10%), mostly by being shallower, and ordered 87% of clearly different pairs rightly. Its charge transition levels missed 12 by 0.29 eV (15%), the screened hybrid's by 0.27 (14%), and both ordered only 55% rightly. HSE06 had the measured type of doping in 24 of 26 cases, and the site, shape or spin in 10 of 14, some of them measured on thicker crystals, and two hosts' ionisation energies missed by 3% on average. Before doubtful measurements were set aside those were 25 of 29, 10 of 15 and, for three hosts, 6%. No formation energy was checked against a measurement. In r²SCAN+rVV10, and mostly in Mo and W dichalcogenides, a cell about twice as large moved formation energies and levels by 0.02 eV on average (under 1% of the mean energy or gap), though a shallow carrier's can move by 0.2. In that functional VASP repeated 49 formation energies to 0.02 eV on average (0.7% of their mean size), and 99 levels to under 0.01 eV (0.3% of the gap). In 59 cases from across this kind, a search with three times the starts found an HSE06 state that was over 0.1 eV lower (4% of a typical gap) at 10 of 195 charges, by up to 0.85 eV, though at none in a Mo or W dichalcogenide.", "definitions": "A defect counts as named while its guests stay near their sites and no other atom leaves its own by most of a bond. Other defects of the same atoms, such as swaps, weren't searched in full. Charge transition levels are thermodynamic, between the lowest shapes and spins found at each charge, and include the weakly screened energy of charging a sheet in vacuum. Of the band gaps, only the screened hybrid's and G₀W₀'s have that energy too, so a level just beyond another method's edge (a negative depth) can be inside a free sheet's gap. The screened hybrid's depths can be a few tenths of an eV too large, as its gap is mostly wider than G₀W₀'s and lacks spin–orbit coupling. A substrate or a dielectric would narrow the gap, and make donors and acceptors shallower. A carrier spreads over the cell if its mean weight on the outer half of the atoms is over 60% of that on all. A charge that is only such a carrier isn't counted, and a method that doesn't hold a charge has no value for its levels. A defect that is positive at mid-gap acts as a donor, and one that is negative as an acceptor, while a neutral one may still be a deep trap. There two charges are given where a level lies within 0.1 eV, and a neutral defect's spread carrier counts as given up. The screening length is 2π times the in-plane polarisability. One-electron levels are Kohn–Sham eigenvalues above that method's valence band, aligned by the far atoms with no charge correction. They're among the ten bands on either side of the last filled one, less those that spread over the cell. Without spin or spin–orbit coupling each holds two electrons. HSE06's solid reservoirs have r²SCAN+rVV10's cells, which are scaled to its own minimum unless they hold layers, chains or molecules. In a limit that is rich in one of the host's elements, the monolayer sets the other's, and no further compound is considered. A method in which the monolayer is unstable against its elements has no such limits. Heights count from the bent sheet, and nearest atoms are in Å from the defect's middle, with z along the normal. Moments are Hirshfeld's. A small v is a vacancy.", "notes": ["At the charge +2, r²SCAN+rVV10 didn't hold a further hole at the defect.", "In HSE06 the level to the charge -2 lies well inside the conduction band, and isn't listed."], "host_values": {"lattice_constants_Å": {"HSE06": [3.159], "r²SCAN+rVV10": [3.17], "rev-vdW-DF2": [3.173]}, "bonds_in_HSE06_Å": {"W–S": [2.4]}, "band_gap_eV": {"HSE06": 2.36, "screened hybrid": 2.93, "r²SCAN+rVV10": 1.97, "rev-vdW-DF2": 1.86, "r²SCAN+rVV10 with spin–orbit coupling": 1.71, "G₀W₀ from r²SCAN, on HSE06's structure": 2.7}, "valence_band_from_the_vacuum_eV": {"HSE06": -6.11, "screened hybrid": -6.43, "r²SCAN+rVV10": -5.95, "rev-vdW-DF2": -5.93, "r²SCAN+rVV10 with spin–orbit coupling": -5.72}, "static_screening_length_in_r²SCAN+rVV10_Å": 37.7, "formation_energy_eV_per_formula_unit": {"HSE06": -2.74, "r²SCAN+rVV10": -2.55, "rev-vdW-DF2": -2.49}}, "formation_energy_when_neutral_eV": {"from bcc Na and α-S": {"HSE06": 2.14, "r²SCAN+rVV10": 2.04, "rev-vdW-DF2": 2.07, "r²SCAN+rVV10 in the large cell": 2.03}, "on the two limits": "They are lower bounds, since a guest's own compounds with the host's elements may form first, which can raise them by several eV.", "W-rich, with Na from bcc Na": {"HSE06": 0.77, "r²SCAN+rVV10": 0.76, "rev-vdW-DF2": 0.83}, "S-rich, with Na from bcc Na": {"HSE06": 2.14, "r²SCAN+rVV10": 2.04, "rev-vdW-DF2": 2.07}}, "charge_with_the_Fermi_level_at_mid_gap": {"HSE06": "0", "screened hybrid": "0", "r²SCAN+rVV10": "0", "rev-vdW-DF2": "0"}, "charges_stable_within_the_gap": {"HSE06": [1, 0, -1], "screened hybrid": [1, 0, -1]}, "charge_transition_levels": [{"transition": "(+1/0)", "from_the_vacuum_eV": {"HSE06": -5.16, "screened hybrid": -5.2, "r²SCAN+rVV10": -5.2, "rev-vdW-DF2": -5.21, "r²SCAN+rVV10 with spin–orbit coupling": -5.19, "r²SCAN+rVV10 in the large cell": -5.2}, "above_the_valence_band_eV": {"HSE06": 0.95, "screened hybrid": 1.23, "r²SCAN+rVV10": 0.75, "rev-vdW-DF2": 0.72, "r²SCAN+rVV10 with spin–orbit coupling": 0.53, "r²SCAN+rVV10 in the large cell": 0.75}, "below_the_conduction_band_eV": {"HSE06": 1.41, "screened hybrid": 1.7, "r²SCAN+rVV10": 1.22, "rev-vdW-DF2": 1.14, "r²SCAN+rVV10 with spin–orbit coupling": 1.18, "r²SCAN+rVV10 in the large cell": 1.22}}, {"transition": "(0/-1)", "from_the_vacuum_eV": {"HSE06": -4.03, "screened hybrid": -4.05, "r²SCAN+rVV10": -4.06, "rev-vdW-DF2": -4.07, "r²SCAN+rVV10 with spin–orbit coupling": -4.03, "r²SCAN+rVV10 in the large cell": -4.05}, "above_the_valence_band_eV": {"HSE06": 2.08, "screened hybrid": 2.38, "r²SCAN+rVV10": 1.9, "rev-vdW-DF2": 1.86, "r²SCAN+rVV10 with spin–orbit coupling": 1.69, "r²SCAN+rVV10 in the large cell": 1.9}, "below_the_conduction_band_eV": {"HSE06": 0.28, "screened hybrid": 0.55, "r²SCAN+rVV10": 0.08, "rev-vdW-DF2": 0.01, "r²SCAN+rVV10 with spin–orbit coupling": 0.02, "r²SCAN+rVV10 in the large cell": 0.07}}], "agreement_of_the_methods": "HSE06, r²SCAN+rVV10 and rev-vdW-DF2 agree on the sign of the formation energy from the elements, and span 0.10 eV, or 5% of the largest. HSE06, screened hybrid, r²SCAN+rVV10 and rev-vdW-DF2 agree on its charge at mid-gap. From the vacuum, the 4 functionals' (+1/0) levels span 0.05 eV, or 2% of HSE06's gap. From the vacuum, the 4 functionals' (0/-1) levels span 0.04 eV, or 2% of HSE06's gap.", "states": [{"charge": 1, "method": "HSE06", "net_spin_μB": 0, "structure": "One Na lies 1.36 Å outwards from a site of S, with 3 W at 3.45 Å.", "Bader_charges_e": ["Na +0.90"], "one_electron_levels_in_the_gap_eV": {"HSE06": ["1.67 (×2): empty, 67% on W, 31% on S"], "r²SCAN+rVV10 with spin–orbit coupling": ["0.94 (×2): empty", "1.12 (×2): empty"]}, "charge_correction_eV": 0.95, "nearest_atoms": ["Na 0.00 0.00 2.85", "W 0.00 -1.75 -0.12", "W -1.52 0.88 -0.12", "W 1.52 0.88 -0.12", "S 1.53 2.66 1.50", "S -1.54 -2.65 1.50", "S -1.53 2.66 1.50", "S 1.54 -2.65 1.50", "S 3.07 0.00 1.50", "S -3.07 0.00 1.50", "S 0.00 0.00 -1.72"]}, {"charge": 0, "method": "HSE06", "net_spin_μB": 1, "structure": "One Na lies 1.17 Å outwards and 0.16 Å sideways from a site of S, with 2 S at 3.15 Å and 3 W at 3.29 (×2) and 3.33 Å.", "largest_moments_μB": ["W 0.42", "W 0.40"], "Bader_charges_e": ["Na +0.88"], "one_electron_levels_in_the_gap_eV": {"HSE06": ["0.98: up, filled, 67% on W, 31% on S", "2.03: up, empty, 69% on W, 29% on S", "2.11 (×2): down, empty, 66% on W, 32% on S"], "r²SCAN+rVV10 with spin–orbit coupling": ["0.80: filled", "1.36: empty", "1.40: empty", "1.54: empty"]}, "nearest_atoms": ["Na -0.01 0.08 2.65", "W 0.01 -1.80 -0.10", "W 1.59 0.77 -0.15", "W -1.58 0.77 -0.15", "S -1.54 -2.71 1.50", "S 1.55 2.55 1.48", "S 1.55 -2.71 1.50", "S -1.54 2.55 1.48", "S -3.09 -0.09 1.49", "S 3.10 -0.09 1.49", "S 0.00 -0.06 -1.72"]}, {"charge": -1, "method": "HSE06", "net_spin_μB": 2, "structure": "One Na lies 1.01 Å outwards from a site of S, with 3 W at 3.20 Å and 6 S at 3.23 Å.", "largest_moments_μB": ["W 0.55", "W 0.55", "W 0.55"], "Bader_charges_e": ["Na +0.86"], "one_electron_levels_in_the_gap_eV": {"HSE06": ["1.31 (×2): up, filled, 68% on W, 29% on S", "0.13: down, filled, 60% on W, 33% on S, 6% on Na"], "r²SCAN+rVV10 with spin–orbit coupling": ["1.07: filled", "1.24: filled"]}, "charge_correction_eV": 0.67, "nearest_atoms": ["Na 0.00 0.00 2.49", "W -0.01 -1.80 -0.15", "W -1.56 0.90 -0.15", "W 1.56 0.90 -0.15", "S 1.53 -2.66 1.48", "S -1.54 2.66 1.49", "S 3.07 0.00 1.49", "S 1.53 2.66 1.48", "S -3.08 0.00 1.48", "S -1.54 -2.66 1.49", "S 0.00 0.00 -1.71"], "next_states_found": [{"higher_by_eV": {"HSE06": 0.09}, "net_spin_μB": 0, "structure": "One Na lies 1.05 Å outwards and 0.23 Å sideways from a site of S, with 4 S at 3.08 (×2) and 3.19 (×2) Å and 3 W at 3.18 and 3.23 (×2) Å."}, {"higher_by_eV": {"HSE06": 0.14}, "net_spin_μB": 0, "structure": "One Na lies 1.02 Å outwards from a site of S, with 3 W at 3.19 (×2) and 3.21 Å and 6 S at 3.23 Å. Its moments are opposed (a broken-symmetry state), so this isn't a true gap between multiplets."}]}], "run_times": ["r²SCAN+rVV10 single point in our DFT code (48 atoms): 13 s on 4 vCPUs (AMD EPYC).", "r²SCAN+rVV10 rough relaxations of the search, up to eight in turn, in our DFT code, 21 runs (48 atoms): 23 to 4,479 s each on 4 vCPUs (AMD EPYC, AMD EPYC 9755).", "relaxations with a learned potential, and not DFT (48 atoms): 6 s on one shared H100.", "r²SCAN+rVV10 single point in our DFT code, 6 runs (108 atoms): 21 to 131 s each on 16 vCPUs (AMD EPYC, AMD EPYC 9755, Intel Xeon Platinum 8375C).", "r²SCAN+rVV10 relaxation in our DFT code, 8 runs (108 atoms): 45 to 1,052 s each on 16 vCPUs (AMD EPYC 9755, Intel Xeon 6975P-C).", "HSE06 single point in our DFT code (108 atoms): 15 s on one H200.", "HSE06 relaxation in our DFT code, 10 runs (108 atoms): 14 to 29 s each on one H100.", "HSE06 search for a lower electronic state in our DFT code, 5 runs (108 atoms): 29 to 53 s each on one H100.", "r²SCAN+rVV10 search for a lower electronic state in our DFT code, 5 runs (108 atoms): 278 to 405 s each on 16 vCPUs (AMD EPYC 9755).", "screened hybrid single point in our DFT code (108 atoms): 20 s on one H200.", "screened hybrid single point with a search for a lower electronic state in our DFT code, 4 runs (108 atoms): 32 to 84 s each on one H100.", "rev-vdW-DF2 single point in our DFT code (108 atoms): 19 s on 16 vCPUs (AMD EPYC).", "rev-vdW-DF2 relaxation with a search for a lower electronic state in our DFT code, 4 runs (108 atoms): 71 to 325 s each on 16 vCPUs (AMD EPYC 9755, Intel Xeon 6975P-C).", "r²SCAN+rVV10 spin–orbit single point in our DFT code (108 atoms): 9 s on one H200.", "r²SCAN+rVV10 spin–orbit single point with a search for a lower electronic state in our DFT code, 4 runs (108 atoms): 30 to 36 s each on one H100.", "r²SCAN+rVV10 single point in our DFT code (243 atoms): 12 s on one H100.", "r²SCAN+rVV10 relaxation in our DFT code, 4 runs (243 atoms): 13 to 45 s each on one H100."]}